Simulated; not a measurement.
{"formula": "Ag2SnGeS4", "space_group": "Pmn2_1", "property": "Bader charges", "method": {"name": "r²SCAN, with Bader's analysis of the density", "program": "our DFT code", "known_error": "In our tests on over 100 crystals, our DFT code's and VASP's mean charges of an element differed by 0.01 e in the median, and by about 0.3 e at most, in perchlorates, where our DFT code's match a calculation with all the electrons."}, "notes": ["A Bader charge is not an oxidation state: in a salt it's usually smaller, and in an alloy it also counts how the atoms share the space.", "Our own script averages the atoms' charges, and gives any maximum of the density on a bond between two like atoms of a non-metal or metalloid to those atoms.", "The values leave out spin–orbit coupling.", "The remaining notes are on the crystal's structure and ground state.", "r²SCAN puts Cu's and Ag's filled d levels too high, so such a compound's gap is typically 0.6 to 1.1 eV too narrow, and can close."], "structure": {"cell": {"a": 9.177, "b": 6.549, "c": 6.229}, "sites": [["Ag", "4b", 0.2464, 0.2007, 0], ["Sn", "2a", 0, 0.7357, 0.0324], ["Ge", "2a", 0, 0.3385, 0.4964], ["S", "2a", 0, 0.347, 0.1324], ["S", "2a", 0, 0.663, 0.6123], ["S", "4b", 0.2037, 0.1863, 0.5945]], "relaxed_in": "r²SCAN", "starting_structure": "a calculated one from the Alexandria database"}, "values": {"mean_charges_e": {"Ag": 0.45, "Sn": 1.11, "Ge": 1.4, "S": -0.85}, "mean_basin_volumes_Å3": {"Ag": 21.7, "Sn": 24.9, "Ge": 13.2, "S": 26.4}}, "ground_state": {"method": "r²SCAN", "program": "our DFT code", "energy_above_hull_meV_per_atom": 11, "magnetic_order": "none"}, "run_times": {"this_property": ["Our DFT code, r²SCAN single point with Bader charges (16 atoms, 96 k-points): 37 s on 4 vCPUs (AMD EPYC)."]}}